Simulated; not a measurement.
{"formula": "GdRh2Si2", "space_group": "I4/mmm", "property": "relaxed structure and ground state", "method": {"name": "PBE", "program": "dft", "in_general": "The crystal is relaxed with density functional theory in a plane-wave PAW code, using PBE, a GGA functional, with spin. DFT starts from a learned potential's guess (PET-MAD or PET-OMat) where that lies near the starting structure, and from the starting structure too where the guess goes far. A few collinear magnetic orders are tried wherever a moment survives, and the relaxation keeps the starting symmetry unless such an order lowers it. All this is at 0 K, for perfectly ordered crystals, without zero-point energy, spin–orbit coupling, a Hubbard U or long-range dispersion forces."}, "structure": {"cell": {"a": 4.071, "c": 10.061}, "sites": [["Gd", "2a", 0, 0, 0], ["Rh", "4d", 0, 0.5, 0.25], ["Si", "4e", 0, 0, 0.3772]], "relaxed_in": "PBE", "starting_structure": "a calculated one from the Materials Project", "before_relaxation": {"space_group": "I4/mmm", "cell": {"a": 4.054, "c": 10.013}, "sites": [["Gd", "2a", 0, 0, 0], ["Rh", "4d", 0, 0.5, 0.25], ["Si", "4e", 0, 0, 0.3769]]}}, "values": {"volume_Å3_per_atom": 16.67, "density_g_per_cm3": 8.35, "formation_energy_eV_per_atom": -1.112, "band_gap_eV": 0.0, "magnetic_order": "antiferromagnetic", "net_spin_moment_μB_per_formula_unit": 0.0, "largest_atomic_spin_moment_μB": 7.02}, "notes_on_the_results": {"notes": ["Relaxed GdRh₂Si₂: space group I4/mmm, 5 atoms in the primitive cell, 16.67 Å³ per atom, 8.35 g/cm³", "Neighbours: Gd has 8 Si at 3.13 Å and 8 Rh at 3.24 Å. Rh has 4 Si at 2.40 Å, 4 Rh at 2.88 Å and 4 Gd at 3.24 Å. Si has 4 Rh at 2.40 Å, 1 Si at 2.47 Å and 4 Gd at 3.13 Å.", "Formation energy: −1.112 eV per atom, from hcp Gd (space group P6_3/mmc, antiferromagnetic in PBE, unlike the real metal), fcc Rh (space group Fm-3m) and Si (space group Fd-3m).", "Magnetism: antiferromagnetic, with no net moment. Spins are parallel out to 5.76 Å, and opposed in all of the Gd–Gd pairs at 5.80 Å and in none at 8.14 Å. The spins form alternating (001) layers, 5.0 Å apart. The moments within atomic spheres, whose radii are about 0.4 of each atom's shortest bond and so grow with it, are Gd ±7.02 μB.", "This is the lowest state found from four collinear starts. On the structure relaxed from parallel spins, rougher runs with fewer k-points give the states these energies in meV per Gd, by the share of Gd–Gd pairs that are opposed: this order (none at 4.07 Å, none at 5.76 Å and all at 5.80 Å), −22; all at 4.07 Å, none at 5.76 Å and half at 5.80 Å, −7.7; parallel, 0; half at 4.07 Å, all at 5.76 Å and half at 5.80 Å, +1.0. With the full k-points, and relaxed only where that promised a gain, this state lies 20 meV per Gd below parallel spins. Relaxing this order promised next to no gain, so its structure is the one to which the parallel start relaxed.", "Band gap (PBE): none, so it is a metal. The density of states at the Fermi level, averaged over about 0.1 eV, is 0.35 per eV per atom."]}, "run_times": {"this_calculation": ["PBE single point, 10 runs (spin-polarised): from 4 s (5 atoms, 128 k-points) to 14 s (10 atoms, 576 k-points) on 4 vCPUs (AMD EPYC), summing to 71 s.", "PBE relaxation (5 atoms, 512 k-points, spin-polarised, 6 steps): 9 s on 4 vCPUs (AMD EPYC).", "PBE single point with band energies (10 atoms, 576 k-points, bands at 148 k-points, spin-polarised): 22 s on 16 vCPUs (Intel Xeon).", "Together these used 11 vCPU-minutes."]}}